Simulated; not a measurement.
{"formula": "MgHfRhPt", "space_group": "F-43m", "property": "plasma frequency and Fermi velocity", "method": {"name": "r²SCAN", "program": "The DFT code and BoltzTraP2 26.3.1", "known_error": "In our tests on 28 metals, its plasma frequencies missed the measured ones by 13% in the median and were mostly too high, most of all in the magnets Fe and FeSn, at 1.7 and 2.6 times the measured."}, "notes": ["BoltzTraP2 interpolated the bands from 256 irreducible k-points. The sums over the Fermi surface are at 300 K, without spin–orbit coupling. The plasma frequency is Drude's, unscreened. All electrons are taken to have one mean free path λ, which isn't calculated. Correlations that make electrons heavier are left out."], "values": {"plasma_frequency_eV": 6.09, "rms_fermi_velocity_1e5_m_per_s": 6.27, "resistivity_times_mean_free_path_1e-16_ohm_m2": 8.81}, "structure": {"cell": {"a": 6.404}, "sites": [["Mg", "4a", 0, 0, 0], ["Hf", "4b", 0.5, 0.5, 0.5], ["Rh", "4c", 0.25, 0.25, 0.25], ["Pt", "4d", 0.75, 0.75, 0.75]], "relaxed_in": "r²SCAN", "starting_structure": "a calculated one from the Alexandria database"}, "ground_state": {"method": "r²SCAN", "program": "dft", "energy_above_hull_meV_per_atom": 28, "magnetic_order": "none"}, "notes_on_the_results": {"notes": ["On their own k-mesh, these sums have 0.59 states per eV and atom at the Fermi level."]}, "run_times": {"this_property": ["r²SCAN single point with band energies, 5 runs (4 atoms, 9×9×9 k-mesh): from 8 s (bands at 47 k-points) to 19 s (bands at 320 k-points) on 4 vCPUs (AMD EPYC), summing to 67 s.", "BoltzTraP2, band interpolation and Boltzmann transport, 3 runs (4 atoms, 4 bands): from 10 s (47 irreducible k-points) to 11 s (256 irreducible k-points) on 4 vCPUs (Intel Xeon), summing to 32 s.", "Together these used 6.6 vCPU-minutes."]}}